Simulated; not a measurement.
{"formula": "C7H11NO3S", "space_group": "Cc", "property": "refractive index and optical absorption", "method": {"name": "r²SCAN+rVV10 by independent particles, moved to HSE06's gap, without excitons, local fields, phonons or spin–orbit coupling", "program": "dft", "known_error": "In our tests on three crystals of molecules or rare-gas atoms the refractive index was 6 to 9% too high, partly because their relaxed cells are denser than the measured ones."}, "notes": ["The onsets rest on HSE06's gap, which is too narrow in such crystals, and leave out excitons, which lower a real edge and so take back much of that error, or reverse it. In our two tests, that gap lay 0.3 and 0.4 eV above the measured edge of absorption.", "The remaining notes are on the crystal's structure and ground state.", "In a crystal of molecules, the gap in r²SCAN+rVV10 was typically 35 to 45% narrower than by G₀W₀ in our tests."], "values": {"refractive_index_at_long_wavelengths": 1.65, "electronic_permittivity": 2.72, "refractive_index_at_589_nm": 1.66, "refractive_index_at_589_nm_by_polarisation": {"at 30° from c": 1.65, "along b": 1.67, "at 46° from a": 1.67}, "birefringence_at_long_wavelengths": 0.025, "birefringence_at_589_nm": 0.026, "abbe_number": 70, "onset_of_direct_absorption_at_1_per_μm_eV": 7.03, "onset_above_band_gap_eV": 0.25, "onset_of_direct_absorption_at_10_per_μm_eV": 8.31, "direct_absorption_at_589_nm_per_μm": 0, "efficiency_of_an_ideal_solar_cell_0.5_μm_thick_by_direct_absorption_percent": 0.0}, "structure": {"cell": {"a": 7.06, "b": 10.186, "c": 10.893, "beta": 105.57}, "sites": [["C", "4a", 0, 0.0319, 0], ["C", "4a", 0.0222, 0.4398, 0.6318], ["C", "4a", 0.0709, 0.1748, 0.0159], ["C", "4a", 0.0978, 0.0447, 0.6254], ["C", "4a", 0.2484, 0.2068, 0.9669], ["C", "4a", 0.4357, 0.0364, 0.2414], ["C", "4a", 0.4391, 0.1326, 0.013], ["H", "4a", 0.0485, 0.3282, 0.4683], ["H", "4a", 0.0378, 0.012, 0.4184], ["H", "4a", 0.182, 0.4451, 0.6624], ["H", "4a", 0.1914, 0.124, 0.6093], ["H", "4a", 0.2007, 0.1948, 0.8631], ["H", "4a", 0.2834, 0.3109, 0.9833], ["H", "4a", 0.3402, 0.4703, 0.4816], ["H", "4a", 0.4529, 0.2566, 0.4738], ["H", "4a", 0.476, 0.063, 0.7762], ["H", "4a", 0.5048, 0.1027, 0.3188], ["H", "4a", 0.4856, 0.4146, 0.1662], ["O", "4a", 0.2728, 0.2921, 0.2384], ["O", "4a", 0.4376, 0.009, 0.5144], ["O", "4a", 0.4434, 0.3019, 0.7207], ["N", "4a", 0.2225, 0.0459, 0.2197], ["S", "4a", 0.1269, 0.1933, 0.1858]], "relaxed_in": "r²SCAN+rVV10", "starting_structure": "a measured one from the Crystallography Open Database"}, "ground_state": {"method": "r²SCAN+rVV10", "program": "dft", "energy_above_hull_meV_per_atom": 265, "magnetic_order": "none"}, "notes_on_the_results": {"notes": ["Every transition is moved up by 1.19 eV, which makes the least direct gap 6.88 eV, as in HSE06. The band gap in HSE06 is 6.78 eV, and without phonons nothing is absorbed between the two.", "The transition across r²SCAN+rVV10's least direct gap, at Γ, is forbidden or nearly so: its Kane energy 2|p|²/m is under 0.01 eV. The first transition at that point whose mean Kane energy is 1 eV or more lies 1.75 eV higher.", "Some polarisation reaches 1 per μm at 6.95 eV, and at 7.18 eV all of them do, a spread of 0.23 eV. The first polarisation lies at 28° from a and the last at 7° from c, 85° apart.", "Up to 14 eV, the mean ε₂, smoothed by 0.1 eV, has peaks of 3.4 at 10.4 eV and 4.1 at 13.3 eV."]}, "run_times": {"this_property": ["HSE06 single point with band energies (46 atoms, 18 k-points, bands at 5 k-points): 41 s on 16 vCPUs (Intel Xeon).", "r²SCAN+rVV10 single point with independent-particle optics (46 atoms, 45 k-points, 174 bands, k·p interpolation between the k-points): 34 s on 16 vCPUs (AMD EPYC).", "r²SCAN+rVV10 single point with independent-particle optics (46 atoms, 45 k-points, 1 k-point for the optics, 75 empty bands): 25 s on 16 vCPUs (Intel Xeon).", "Together these used 27 vCPU-minutes."]}}